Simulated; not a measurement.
{"property": "core-level binding energies and their shifts (XPS)", "surface": "α-cristobalite SiO₂(101) with 4.9 single silanols per nm²", "species": "The face's own top atoms, with nothing added.", "structure_from": "r²SCAN+rVV10 in our DFT code relaxed it.", "series": ["Core levels of hydroxylated crystalline oxides, changing the oxide", "Core levels of hydroxylated SiO₂, changing its form and face", "Core levels of the metals, nitrides and oxides that meet in selective deposition, changing the surface", "Core levels of α-cristobalite SiO₂(101), changing how the surface is ended"], "slab": "The slab was cut from the bulk crystal, with two sheets of tetrahedra. Its lowest layers are held at the bulk's places, and their cut bonds are capped with H. Its top was annealed with the learned potential PET-MAD-S 1.6, and r²SCAN+rVV10 then chose among several forms. Here its cell has 64 O, 32 Si and 16 H in all, on 1.63 nm².", "definition": "A binding energy is the energy that takes one electron out of that atom's core shell, with the other electrons relaxed and the nuclei held, as in the main line of an X-ray photoelectron spectrum (XPS). It counts from the clean face's vacuum level, with the substrate's own lines held where they are on the clean face, as spectra are aligned in practice. A measured spectrum counts from the sample's Fermi level, and so lies several eV lower, so it's the distances between the lines here, the substrate's included, that compare with one. A shift is this line less the other, so that a positive one is a higher binding energy. Its initial-state part is the change in the depth of the shell's Kohn–Sham level without a hole, and its final-state part is the rest, which is negative where the hole is better screened. Satellites, multiplets and vibrations are left out.", "method": "Plane-wave PAW DFT in VASP 6.6.1, in r²SCAN, HSE06 and PBEsol, all on that one structure, with a cutoff of 450 eV, real-space projectors, Gaussian smearing of 0.05 eV, the Γ point, and the Coulomb kernel cut off across the vacuum. The PAW files are O, Si_GW and H. Each energy is the difference of two self-consistent total energies, with and without the hole (ΔSCF). The hole is spherical and has no spin, and the rest of the core is frozen. The runs have no spin. The electron leaves the slab. Our own classical correction turns the thin slab, with a hole in every cell, into a thick solid with one hole. It treats the hole as a charge in a layered dielectric (after Komsa and Pasquarello, Phys. Rev. Lett. 110, 095505, 2013), whose permittivity is the slab's own answer to a field in r²SCAN. With a hole the bands' fillings are held, with few or no empty bands, so VASP's warnings of too few bands and of their order are expected. The energy is minimised until a step gains under 3 meV, or for at most 16 steps (twice, if those still gain over 30), in PBEsol from the ground state's orbitals, and then in each other functional from the last one's. That aims at the state which grows out of the ground state, though where the hole pulls an empty level down, electrons can drift into it. Charges are Bader's, from critic2, and count the hole's own. They're only a rough guide to a shift, since a hole makes its atom's basin swell, and the border between two atoms of one element moves easily. A bond here is a distance within about 0.4 Å of the sum of two covalent radii.", "scale": "The calculation gives only differences, so each functional is made to match one measured line of each element, which no shift depends on: O 1s at 539.9 eV in H2O gas (as given by Ozaki et al., 2016); Si 2p3/2 at 107.1 eV in SiH4 gas (our estimate from the 107.3 eV that Ozaki et al., 2016 give for Si 2p, which we take for the doublet's centre).", "known_errors": "Our lab check was on OH, water and small molecules on oxides, half of them on TiO₂. r²SCAN missed 14 measured shifts between two lines of one element in one sample by 0.30 eV on average, or 11% of their mean size (HSE06 by 0.31 eV and PBEsol by 0.29 eV), and by 1.1 at most, and had the right sign in 14 of the 14 of 0.2 eV or more. It missed 4 distances between lines of unlike elements by 0.34 eV on average, or 0.16% (HSE06 by 0.26 eV and PBEsol by 0.53 eV), and by 0.5 at most. That met our own marks. It had no case like this one, with such a species on this sort of substrate, so these values' errors may be larger. On the molecules by which we chose the PAW files, r²SCAN's shifts differed on average from those of all-electron PySCF, whose whole core relaxes, by 0.03 eV for O (2%; 8 molecules; 0.05 eV in the final-state part alone) and 0.18 eV for Si (7%; 6 molecules; 0.11 eV in the final-state part alone). In tests on a few insulators and semiconductors, a line moved by 0.03 eV on average and 0.16 at most with the holes twice as far apart, at the same coverage (21 holes, in PBEsol); by 0.03 eV on average and 0.10 at most with a thicker slab (9 holes, in PBEsol); by 0.01 eV on average and 0.08 at most with a finer k-mesh (15 holes, in PBEsol); by 0.03 eV on average and 0.13 at most with a cutoff of 600 eV and exact projectors (9 holes, in r²SCAN). Between our thin slabs of one compound, the distance of the substrate's own lines from each other varies by up to about 0.4 eV (0.7 in SrTiO₃). A line also depends on its structure: bonds 0.02 Å shorter moved one molecule's Hf 4f by 0.22 eV.", "substrate": {"about": "Its own lines are of a hole on one atom near the clean slab's middle, which is only 4 Å under its outermost atoms, moved by their initial-state shifts to the mean of that element's atoms there.", "binding_energy_eV": {"Si 2p3/2": {"r²SCAN": 108.64, "HSE06": 108.69, "PBEsol": 108.4}, "O 1s": {"r²SCAN": 537.97, "HSE06": 537.95, "PBEsol": 537.94}}, "electronic_permittivity_in_the_slab's_middle_in_r²SCAN": 2.2}, "lines": [{"line": "O 1s", "atom": "O1", "which_is": "O bonded to H and Si", "atoms_like_it_with_itself": 8, "bond_lengths_ang": {"H": [0.97], "Si": [1.63]}, "hydrogen_bonds": ["donated to O, 2.30 Å from the H"], "height_over_the_clean_face's_outermost_heavy_atom_ang": -0.3, "binding_energy_eV": {"r²SCAN": 538.52, "HSE06": 538.51, "PBEsol": 538.46}, "shifts": [{"from": "the substrate's own line", "eV": {"r²SCAN": 0.54, "HSE06": 0.55, "PBEsol": 0.52}, "initial-state_part_in_r²SCAN_eV": 0.01, "final-state_part_in_r²SCAN_eV": 0.53}], "in_r²SCAN": {"bader_charge_without_and_with_the_hole_e": [-1.46, -0.85], "range_of_the_like_atoms'_initial-state_shifts_from_this_one_eV": [0.0, 0.15], "correction_for_the_hole's_images_already_included_eV": 1.98}}, {"line": "Si 2p3/2", "atom": "Si2", "which_is": "Si bonded to 4 O", "atoms_like_it_with_itself": 4, "bond_lengths_ang": {"O": [1.62, 1.62, 1.62, 1.63]}, "height_over_the_clean_face's_outermost_heavy_atom_ang": -1.4, "binding_energy_eV": {"r²SCAN": 108.74, "HSE06": 108.79, "PBEsol": 108.51}, "shifts": [{"from": "the substrate's own line", "eV": {"r²SCAN": 0.1, "HSE06": 0.1, "PBEsol": 0.11}, "initial-state_part_in_r²SCAN_eV": -0.04, "final-state_part_in_r²SCAN_eV": 0.14}], "in_r²SCAN": {"bader_charge_without_and_with_the_hole_e": [3.23, 3.5], "correction_for_the_hole's_images_already_included_eV": 1.92}}, {"line": "O 1s", "atom": "O3", "which_is": "O bonded to 2 Si", "atoms_like_it_with_itself": 4, "bond_lengths_ang": {"Si": [1.62, 1.62]}, "height_over_the_clean_face's_outermost_heavy_atom_ang": -1.3, "binding_energy_eV": {"r²SCAN": 538.13, "HSE06": 538.11, "PBEsol": 538.13}, "shifts": [{"from": "the substrate's own line", "eV": {"r²SCAN": 0.16, "HSE06": 0.16, "PBEsol": 0.19}, "initial-state_part_in_r²SCAN_eV": 0.02, "final-state_part_in_r²SCAN_eV": 0.14}], "in_r²SCAN": {"bader_charge_without_and_with_the_hole_e": [-1.61, -0.88], "correction_for_the_hole's_images_already_included_eV": 1.91}}, {"line": "Si 2p3/2", "atom": "Si4", "which_is": "Si bonded to 4 O", "atoms_like_it_with_itself": 4, "bond_lengths_ang": {"O": [1.61, 1.61, 1.63, 1.63]}, "height_over_the_clean_face's_outermost_heavy_atom_ang": -1.8, "binding_energy_eV": {"r²SCAN": 108.64, "HSE06": 108.68, "PBEsol": 108.4}, "shifts": [{"from": "the substrate's own line", "eV": {"r²SCAN": -0.01, "HSE06": -0.01, "PBEsol": 0.0}, "initial-state_part_in_r²SCAN_eV": -0.13, "final-state_part_in_r²SCAN_eV": 0.12}], "in_r²SCAN": {"bader_charge_without_and_with_the_hole_e": [3.23, 3.5], "correction_for_the_hole's_images_already_included_eV": 1.9}}, {"line": "O 1s", "atom": "O5", "which_is": "O bonded to 2 Si", "atoms_like_it_with_itself": 12, "bond_lengths_ang": {"Si": [1.61, 1.61]}, "height_over_the_clean_face's_outermost_heavy_atom_ang": -1.9, "binding_energy_eV": {"r²SCAN": 538.04, "HSE06": 538.02, "PBEsol": 538.03}, "shifts": [{"from": "the substrate's own line", "eV": {"r²SCAN": 0.07, "HSE06": 0.07, "PBEsol": 0.09}, "initial-state_part_in_r²SCAN_eV": -0.04, "final-state_part_in_r²SCAN_eV": 0.11}], "in_r²SCAN": {"bader_charge_without_and_with_the_hole_e": [-1.62, -0.9], "range_of_the_like_atoms'_initial-state_shifts_from_this_one_eV": [-0.01, 0.09], "correction_for_the_hole's_images_already_included_eV": 1.89}}, {"line": "Si 2p3/2", "atom": "Si6", "which_is": "Si bonded to 4 O", "atoms_like_it_with_itself": 4, "bond_lengths_ang": {"O": [1.61, 1.61, 1.62, 1.62]}, "height_over_the_clean_face's_outermost_heavy_atom_ang": -2.3, "binding_energy_eV": {"r²SCAN": 108.73, "HSE06": 108.78, "PBEsol": 108.49}, "shifts": [{"from": "the substrate's own line", "eV": {"r²SCAN": 0.09, "HSE06": 0.09, "PBEsol": 0.09}, "initial-state_part_in_r²SCAN_eV": 0.04, "final-state_part_in_r²SCAN_eV": 0.05}], "in_r²SCAN": {"bader_charge_without_and_with_the_hole_e": [3.24, 3.52], "correction_for_the_hole's_images_already_included_eV": 1.87}}, {"line": "O 1s", "atom": "O7", "which_is": "O bonded to 2 Si", "atoms_like_it_with_itself": 8, "bond_lengths_ang": {"Si": [1.62, 1.63]}, "height_over_the_clean_face's_outermost_heavy_atom_ang": -2.9, "binding_energy_eV": {"r²SCAN": 537.98, "HSE06": 537.95, "PBEsol": 537.95}, "why_no_shift": "In this thin slab it's one of the atoms that set the substrate's own line.", "in_r²SCAN": {"bader_charge_without_and_with_the_hole_e": [-1.62, -0.9], "correction_for_the_hole's_images_already_included_eV": 1.86}}, {"line": "Si 2p3/2", "atom": "Si8", "which_is": "Si bonded to 4 O", "atoms_like_it_with_itself": 4, "bond_lengths_ang": {"O": [1.61, 1.61, 1.62, 1.62]}, "height_over_the_clean_face's_outermost_heavy_atom_ang": -2.9, "binding_energy_eV": {"r²SCAN": 108.63, "HSE06": 108.67, "PBEsol": 108.39}, "why_no_shift": "In this thin slab it's one of the atoms that set the substrate's own line.", "in_r²SCAN": {"bader_charge_without_and_with_the_hole_e": [3.23, 3.51], "correction_for_the_hole's_images_already_included_eV": 1.85}}], "agreement_of_the_functionals": {"shifts_whose_sign_they_agree_on": 2, "shifts_whose_sign_they_disagree_on": 0, "other_shifts_within_0.1_eV_of_zero_in_one_or_more": 4, "their_mean_span": "0.02 eV, or 11% of the shifts' mean size"}, "structure": {"about": "In Å, with z along the outward normal. The atoms with lines are numbered, and the slab's nearest atoms follow.", "cell_ang": [[12.857, 0.0, 0.0], [-2.052, 12.692, 0.0], [0.0, 0.0, 19.0]], "atoms": ["O1 0.00 0.00 0.00", "Si2 -5.59 -2.24 -1.11", "O3 -4.32 -1.24 -1.01", "Si4 -5.64 -7.03 -1.46", "O5 -4.82 -8.41 -1.59", "Si6 -3.26 -0.46 -1.95", "O7 -5.14 -5.98 -2.60", "Si8 -4.34 -4.57 -2.58", "H 0.91 -0.04 0.33", "O -3.66 -4.34 -4.02", "O -5.35 -3.35 -2.26", "Si -4.93 -9.98 -1.95", "O -7.19 -7.41 -1.68", "O -1.79 -1.06 -1.68", "O -3.15 1.11 -1.59", "O -3.72 -0.68 -3.49", "O -6.91 -1.38 -1.45", "O -3.19 -4.55 -1.45", "Si -0.24 -0.68 -1.46", "O -5.40 -6.35 0.00", "O -5.94 -2.98 0.31", "H -4.50 -6.39 0.33", "H -5.55 -3.84 0.47", "H -0.14 2.50 0.47", "O -3.46 -10.58 -1.68", "O 0.27 0.36 -2.60", "O -5.39 -10.20 -3.49", "O 0.58 -2.06 -1.59", "O -6.00 -10.76 -1.01", "Si -8.07 -1.40 -2.58", "Si -1.86 -5.41 -1.11", "Si -3.67 -4.99 -5.50"]}, "run_times": ["the ground state of a slab in VASP, in PBEsol and then r²SCAN and then HSE06, with its answer to a field (112 atoms): 933 s on 16 vCPUs (Intel Xeon).", "a core hole of a slab in VASP, in PBEsol and then r²SCAN and then HSE06, 9 runs (112 atoms): 494 to 752 s each on 16 vCPUs (AMD EPYC, Intel Xeon)."]}